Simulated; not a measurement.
{"material": "amorphous Sc₀.₇Al₀.₃O₁.₅ on Si", "family": "amorphous insulators on silicon, germanium and other cubic channels", "design": {"channel": "Si", "host": "Sc", "guest": "Al", "share": 0.3, "nitrogen": 0}, "what": "one periodic stack of amorphous Sc₀.₇Al₀.₃O₁.₅ and Si(001), with two interfaces", "formula": "Al15Sc35O91Si88", "method": "A stack is periodic, with two abrupt interfaces on Si(001), and has no native oxide, interlayer, hydrogen or fixed charge. The insulator has just enough extra anions to take the electrons of the faces' cut bonds. The insulator was melted and quenched between the faces by the learned potential PET-MAD, with every mass set to 25 u, under restraints that keep the channel whole, its back bonds free of anions, the anions apart and the film unpolarised. Then r²SCAN relaxed it for up to about eight steps at one k-point, with the channel's inner planes held, and lined up the two sides by the potentials at their atoms. The insulator's edges are medians over 6 cells of the glass alone, which PET-MAD quenched and r²SCAN relaxed. They are from PBE0 with 1/ε∞ of exact exchange, in one snapshot of PET-MAD's zero-point and 300 K vibrations. The channel's edges are HSE06's at r²SCAN's lattice, with the valence edge raised as spin–orbit coupling raises r²SCAN's. The code is our DFT code, but for the channel's lattice and spin–orbit shift and the glass's ε∞, which are VASP's.", "check_against_measurements": {"summary": "This method failed its check, against internal photoemission from one group on 12 channels and photoemission from seven groups on silicon. Between channels, a change in the insulator's conduction edge over the channel's valence edge was 0.68 eV off (root mean square), where 0.5 was allowed and predicting no change gives 0.70. A change of insulator was 0.69 eV off for electrons, against 0.64, and 0.87 for holes, against 0.92. Without silica, both were about twice as far off as predicting no change. Against internal photoemission, the conduction edges of insulators other than silica lay 0.5 eV too low on silicon, on average, and 0.5 eV too high on germanium. Barriers for holes were 0.7 eV too high on average, and Al₂O₃'s and HfO₂'s on silicon 0.9 to 2.3 eV too high. Nine of the alloy channels weren't compared, SiGe among them. The channel's gap, which the barrier for electrons subtracts, is unchecked, as are the density, the permittivity and the bonds.", "properties": {}}, "caveats": ["The potential feels no long-range field, and it sets where the ions near the interface end up, and so the interface's dipole. Melting eight pairs again in r²SCAN moved their mean barriers by up to 0.7 eV, and the standard errors leave that out.", "A stack has a gap if r²SCAN gives it over 0.3 eV at its one k-point. The others are averaged in, and the mean is unsound if they are the majority.", "By our own rule, a cell is partly crystallised if its cations' strongest Bragg peak is over half a perfect crystal's. Glassy ones have 0.15 to 0.4 of it, and some lie between.", "The hybrid's gaps of these glasses can miss those of real films by about 2 eV either way. Silica's is 9.9 eV against a measured 8.9 (Afanas'ev and Stesmans, 2000)."], "against_photoemission": "This very pair wasn't compared. In the check's Sc₂O₃ on Si, the insulator's conduction edge over the channel's valence edge is 0.33 eV below one group's measured value, and the barrier for holes is 0.51 eV above what follows from that group's gap of the insulator. This design may miss by another amount.", "this_stack": {"electron_barrier_ev": 2.055, "hole_barrier_ev": 3.126, "r2scan_gap_at_one_k_point_ev": 1.104}, "mean_of_all_stacks": {"electron_barrier_ev": 1.591, "hole_barrier_ev": 3.589, "percent_with_a_gap": 90.0}, "partly_crystallised": false, "strongest_bragg_peak_of_the_cations": 0.254, "mean_atom_of_the_channel_faces": {"bonds_to_insulator_anions": 2.0, "bonds_to_insulator_cations": 0.062, "bonds_along_the_face": 0.0, "share_with_under_four_bonds": 0.0}, "largest_force_left_ev_angstrom": 0.053, "quench_ps": 14.1, "structure_from_learned_potential": {"lattice_angstrom": [[10.88, 0.0, 0.0], [0.0, 10.88, 0.0], [0.0, 0.0, 31.49]], "sites_fractional": [["Si", 0.9842, 0.9857, 0.4322], ["Si", 0.27, 0.2561, 0.4334], ["Si", 0.9838, 0.483, 0.4368], ["Si", 0.2712, 0.7641, 0.4353], ["Si", 0.4814, 0.9772, 0.4355], ["Si", 0.7674, 0.2856, 0.4358], ["Si", 0.4677, 0.4784, 0.4378], ["Si", 0.7749, 0.7737, 0.4337], ["Si", 0.1234, 0.3704, 0.3926], ["Si", 0.3804, 0.1213, 0.3897], ["Si", 0.1272, 0.8728, 0.3916], ["Si", 0.373, 0.6219, 0.3911], ["Si", 0.6242, 0.3865, 0.3923], ["Si", 0.8725, 0.1332, 0.392], ["Si", 0.6271, 0.8754, 0.3912], ["Si", 0.8808, 0.627, 0.3915], ["Si", 0.0008, 0.2497, 0.3468], ["Si", 0.2503, 1.0, 0.3467], ["Si", 0.003, 0.7494, 0.3466], ["Si", 0.2459, 0.4983, 0.3474], ["Si", 0.5053, 0.2521, 0.3474], ["Si", 0.7494, 0.0038, 0.3474], ["Si", 0.5008, 0.7485, 0.3474], ["Si", 0.7502, 0.5062, 0.3472], ["Si", 0.125, 0.125, 0.3023], ["Si", 0.375, 0.375, 0.3023], ["Si", 0.125, 0.625, 0.3023], ["Si", 0.375, 0.875, 0.3023], ["Si", 0.625, 0.125, 0.3023], ["Si", 0.875, 0.375, 0.3023], ["Si", 0.625, 0.625, 0.3023], ["Si", 0.875, 0.875, 0.3023], ["Si", 0.0, 0.0, 0.2591], ["Si", 0.25, 0.25, 0.2591], ["Si", 0.0, 0.5, 0.2591], ["Si", 0.25, 0.75, 0.2591], ["Si", 0.5, 0.0, 0.2591], ["Si", 0.75, 0.25, 0.2591], ["Si", 0.5, 0.5, 0.2591], ["Si", 0.75, 0.75, 0.2591], ["Si", 0.125, 0.375, 0.2159], ["Si", 0.375, 0.125, 0.2159], ["Si", 0.125, 0.875, 0.2159], ["Si", 0.375, 0.625, 0.2159], ["Si", 0.625, 0.375, 0.2159], ["Si", 0.875, 0.125, 0.2159], ["Si", 0.625, 0.875, 0.2159], ["Si", 0.875, 0.625, 0.2159], ["Si", 0.0, 0.25, 0.1727], ["Si", 0.25, 0.0, 0.1727], ["Si", 0.0, 0.75, 0.1727], ["Si", 0.25, 0.5, 0.1727], ["Si", 0.5, 0.25, 0.1727], ["Si", 0.75, 0.0, 0.1727], ["Si", 0.5, 0.75, 0.1727], ["Si", 0.75, 0.5, 0.1727], ["Si", 0.125, 0.125, 0.1296], ["Si", 0.375, 0.375, 0.1296], ["Si", 0.125, 0.625, 0.1296], ["Si", 0.375, 0.875, 0.1296], ["Si", 0.625, 0.125, 0.1296], ["Si", 0.875, 0.375, 0.1296], ["Si", 0.625, 0.625, 0.1296], ["Si", 0.875, 0.875, 0.1296], ["Si", 0.0034, 0.9993, 0.0851], ["Si", 0.2531, 0.2483, 0.0852], ["Si", 0.003, 0.4963, 0.0846], ["Si", 0.2474, 0.7526, 0.0848], ["Si", 0.4981, 0.0025, 0.0858], ["Si", 0.7545, 0.2482, 0.0847], ["Si", 0.5017, 0.4984, 0.0868], ["Si", 0.7533, 0.7447, 0.0886], ["Si", 0.1274, 0.3688, 0.0403], ["Si", 0.3804, 0.1283, 0.0395], ["Si", 0.1245, 0.8749, 0.0387], ["Si", 0.3768, 0.6255, 0.0443], ["Si", 0.6267, 0.3736, 0.0428], ["Si", 0.885, 0.1279, 0.0404], ["Si", 0.6286, 0.8716, 0.0482], ["Si", 0.8765, 0.6247, 0.0434], ["Si", 0.0298, 0.2265, 0.9919], ["Si", 0.2393, 0.0183, 0.9968], ["Si", 0.9698, 0.7691, 0.9973], ["Si", 0.2741, 0.4817, 0.002], ["Si", 0.4942, 0.2708, 0.9951], ["Si", 0.7679, 0.9777, 0.0062], ["Si", 0.5231, 0.734, 0.0042], ["Si", 0.7325, 0.5177, 0.0017], ["Sc", 0.1676, 0.0905, 0.523], ["O", 0.3692, 0.3649, 0.4445], ["O", 0.6921, 0.0502, 0.8119], ["O", 0.6899, 0.2344, 0.4751], ["O", 0.4492, 0.7689, 0.7275], ["O", 0.9675, 0.4468, 0.7864], ["O", 0.8348, 0.4305, 0.8734], ["O", 0.5394, 0.5047, 0.9118], ["Sc", 0.1228, 0.9269, 0.834], ["O", 0.7993, 0.2992, 0.6971], ["Sc", 0.5795, 0.6634, 0.7515], ["Sc", 0.1097, 0.3971, 0.7474], ["O", 0.7502, 0.9321, 0.8847], ["Sc", 0.8284, 0.4294, 0.7404], ["O", 0.8356, 0.8301, 0.5471], ["Sc", 0.674, 0.3602, 0.9018], ["O", 0.9917, 0.4581, 0.698], ["O", 0.7617, 0.3342, 0.7933], ["O", 0.5404, 0.6725, 0.6366], ["O", 0.5502, 0.245, 0.9473], ["O", 0.2373, 0.5275, 0.9547], ["O", 0.1955, 0.1096, 0.8454], ["Sc", 0.87, 0.9801, 0.5158], ["Sc", 0.4296, 0.3653, 0.7466], ["O", 0.3186, 0.5228, 0.8641], ["Al", 0.2046, 0.9072, 0.6672], ["O", 0.0375, 0.2184, 0.7463], ["Sc", 0.4031, 0.8441, 0.5212], ["O", 0.6314, 0.6306, 0.9898], ["O", 0.5601, 0.7529, 0.5427], ["Sc", 0.1888, 0.6624, 0.8564], ["O", 0.0319, 0.0273, 0.4797], ["Al", 0.1992, 0.7197, 0.5971], ["O", 0.7353, 0.1892, 0.8853], ["O", 0.4799, 0.5339, 0.7824], ["O", 0.1306, 0.8515, 0.6213], ["O", 0.2694, 0.3293, 0.7102], ["O", 0.0886, 0.6903, 0.5576], ["O", 0.3478, 0.142, 0.6274], ["O", 0.0561, 0.2371, 0.6356], ["Al", 0.7195, 0.721, 0.5316], ["O", 0.7802, 0.5208, 0.6461], ["O", 0.277, 0.3668, 0.6233], ["O", 0.0155, 0.6545, 0.8726], ["O", 0.7331, 0.0685, 0.539], ["O", 0.2026, 0.5625, 0.7275], ["O", 0.0476, 0.5481, 0.4771], ["O", 0.0954, 0.2336, 0.5542], ["Sc", 0.6131, 0.6693, 0.9199], ["O", 0.5146, 0.0107, 0.4847], ["Sc", 0.2768, 0.7231, 0.7479], ["Al", 0.0351, 0.0612, 0.7299], ["O", 0.4878, 0.7753, 0.9554], ["O", 0.458, 0.4932, 0.6964], ["O", 0.1951, 0.3172, 0.8008], ["Al", 0.8901, 0.3619, 0.8263], ["O", 0.3853, 0.3788, 0.9865], ["O", 0.5376, 0.1317, 0.5814], ["Al", 0.4198, 0.0106, 0.604], ["O", 0.1936, 0.6113, 0.639], ["Sc", 0.3829, 0.8706, 0.9101], ["Sc", 0.4913, 0.5344, 0.8456], ["Sc", 0.9105, 0.5566, 0.9132], ["O", 0.9937, 0.7086, 0.9517], ["O", 0.6809, 0.0303, 0.97], ["Sc", 0.9153, 0.8186, 0.8912], ["Sc", 0.7034, 0.0658, 0.603], ["Al", 0.8006, 0.6674, 0.683], ["O", 0.2339, 0.1827, 0.4759], ["O", 0.5637, 0.9288, 0.6142], ["O", 0.1665, 0.7984, 0.7066], ["O", 0.1447, 0.0454, 0.6885], ["O", 0.8696, 0.8908, 0.4502], ["Sc", 0.6265, 0.8862, 0.8396], ["Sc", 0.8584, 0.8249, 0.7676], ["Sc", 0.2182, 0.2087, 0.6631], ["Sc", 0.3507, 0.427, 0.9194], ["O", 0.7758, 0.4669, 0.9555], ["O", 0.2439, 0.7248, 0.4853], ["Al", 0.9839, 0.1648, 0.5904], ["O", 0.9726, 0.2195, 0.8387], ["O", 0.581, 0.3133, 0.6461], ["Sc", 0.9559, 0.8512, 0.5973], ["Al", 0.1506, 0.6137, 0.5128], ["O", 0.3784, 0.8675, 0.4501], ["Al", 0.7867, 0.9582, 0.683], ["O", 0.3101, 0.9685, 0.9558], ["O", 0.1965, 0.7605, 0.8027], ["O", 0.4766, 0.5006, 0.5807], ["O", 0.532, 0.7237, 0.8655], ["O", 0.8491, 0.9574, 0.6321], ["Sc", 0.4486, 0.2851, 0.6004], ["Sc", 0.8441, 0.0675, 0.8518], ["Sc", 0.1418, 0.3964, 0.5803], ["O", 0.2617, 0.2779, 0.9019], ["Sc", 0.1026, 0.1651, 0.9024], ["O", 0.5444, 0.3464, 0.8526], ["O", 0.7217, 0.7167, 0.4764], ["O", 0.1345, 0.1181, 0.9779], ["O", 0.4451, 0.2984, 0.5351], ["Sc", 0.6217, 0.078, 0.9156], ["O", 0.3444, 0.7315, 0.5726], ["O", 0.3294, 0.9846, 0.5532], ["O", 0.0069, 0.0013, 0.8876], ["O", 0.4998, 0.9814, 0.8799], ["O", 0.9314, 0.8697, 0.8249], ["O", 0.6755, 0.0745, 0.6768], ["Sc", 0.2933, 0.4877, 0.6721], ["Al", 0.6551, 0.2304, 0.6885], ["Sc", 0.5959, 0.4981, 0.6543], ["O", 0.7629, 0.5993, 0.5624], ["O", 0.0918, 0.0225, 0.7808], ["O", 0.7124, 0.8108, 0.6913], ["O", 0.8685, 0.8791, 0.9867], ["O", 0.4812, 0.5279, 0.4861], ["O", 0.8777, 0.3817, 0.4507], ["O", 0.8949, 0.9749, 0.7251], ["Al", 0.49, 0.6629, 0.5835], ["O", 0.9793, 0.4597, 0.599], ["Al", 0.097, 0.1815, 0.8008], ["O", 0.5815, 0.2727, 0.7357], ["Sc", 0.6149, 0.2225, 0.801], ["Sc", 0.9056, 0.3494, 0.6481], ["Al", 0.4099, 0.4549, 0.5297], ["Sc", 0.5234, 0.8339, 0.6659], ["Sc", 0.3212, 0.2506, 0.8398], ["O", 0.9167, 0.6983, 0.6384], ["O", 0.2298, 0.8258, 0.8808], ["O", 0.787, 0.6873, 0.9047], ["Sc", 0.0629, 0.6443, 0.6875], ["O", 0.9995, 0.0196, 0.5639], ["O", 0.9975, 0.2704, 0.9442], ["O", 0.8362, 0.2118, 0.6065], ["O", 0.6882, 0.7761, 0.7883], ["Al", 0.8673, 0.5753, 0.6013], ["O", 0.2455, 0.4914, 0.5348], ["O", 0.4309, 0.2262, 0.792], ["O", 0.9139, 0.6956, 0.7248], ["O", 0.7026, 0.5662, 0.7176], ["Sc", 0.5766, 0.1603, 0.5174], ["O", 0.3575, 0.911, 0.6503]]}, "structure_after_r2scan": {"lattice_angstrom": [[10.88, 0.0, 0.0], [0.0, 10.88, 0.0], [0.0, 0.0, 31.49]], "sites_fractional": [["Si", 0.9819, 0.9853, 0.4304], ["Si", 0.267, 0.2557, 0.4312], ["Si", 0.9796, 0.4811, 0.4338], ["Si", 0.2691, 0.7643, 0.4327], ["Si", 0.4792, 0.9768, 0.4334], ["Si", 0.765, 0.2832, 0.4335], ["Si", 0.465, 0.4778, 0.435], ["Si", 0.7721, 0.7739, 0.4316], ["Si", 0.1209, 0.3698, 0.3912], ["Si", 0.3786, 0.1211, 0.3886], ["Si", 0.1249, 0.8729, 0.3904], ["Si", 0.371, 0.6217, 0.3894], ["Si", 0.6225, 0.3856, 0.3911], ["Si", 0.8714, 0.1322, 0.3908], ["Si", 0.6252, 0.8756, 0.3899], ["Si", 0.8777, 0.6266, 0.3902], ["Si", 0.9997, 0.2489, 0.3458], ["Si", 0.2497, 0.9992, 0.3459], ["Si", 0.0014, 0.7483, 0.3458], ["Si", 0.2447, 0.4969, 0.3464], ["Si", 0.5042, 0.2516, 0.3466], ["Si", 0.7491, 0.0029, 0.3464], ["Si", 0.4998, 0.7484, 0.3464], ["Si", 0.7488, 0.5048, 0.3462], ["Si", 0.125, 0.125, 0.3023], ["Si", 0.375, 0.375, 0.3023], ["Si", 0.125, 0.625, 0.3023], ["Si", 0.375, 0.875, 0.3023], ["Si", 0.625, 0.125, 0.3023], ["Si", 0.875, 0.375, 0.3023], ["Si", 0.625, 0.625, 0.3023], ["Si", 0.875, 0.875, 0.3023], ["Si", 0.0, 0.0, 0.2591], ["Si", 0.25, 0.25, 0.2591], ["Si", 0.0, 0.5, 0.2591], ["Si", 0.25, 0.75, 0.2591], ["Si", 0.5, 0.0, 0.2591], ["Si", 0.75, 0.25, 0.2591], ["Si", 0.5, 0.5, 0.2591], ["Si", 0.75, 0.75, 0.2591], ["Si", 0.125, 0.375, 0.2159], ["Si", 0.375, 0.125, 0.2159], ["Si", 0.125, 0.875, 0.2159], ["Si", 0.375, 0.625, 0.2159], ["Si", 0.625, 0.375, 0.2159], ["Si", 0.875, 0.125, 0.2159], ["Si", 0.625, 0.875, 0.2159], ["Si", 0.875, 0.625, 0.2159], ["Si", 0.0, 0.25, 0.1727], ["Si", 0.25, 0.0, 0.1727], ["Si", 0.0, 0.75, 0.1727], ["Si", 0.25, 0.5, 0.1727], ["Si", 0.5, 0.25, 0.1727], ["Si", 0.75, 0.0, 0.1727], ["Si", 0.5, 0.75, 0.1727], ["Si", 0.75, 0.5, 0.1727], ["Si", 0.125, 0.125, 0.1296], ["Si", 0.375, 0.375, 0.1296], ["Si", 0.125, 0.625, 0.1296], ["Si", 0.375, 0.875, 0.1296], ["Si", 0.625, 0.125, 0.1296], ["Si", 0.875, 0.375, 0.1296], ["Si", 0.625, 0.625, 0.1296], ["Si", 0.875, 0.875, 0.1296], ["Si", 0.0026, 0.9997, 0.084], ["Si", 0.251, 0.2487, 0.0844], ["Si", 0.0014, 0.498, 0.0848], ["Si", 0.2471, 0.7522, 0.085], ["Si", 0.4993, 0.0008, 0.0864], ["Si", 0.7536, 0.2489, 0.0849], ["Si", 0.5009, 0.4995, 0.0868], ["Si", 0.7526, 0.745, 0.0885], ["Si", 0.1219, 0.3716, 0.0393], ["Si", 0.3814, 0.124, 0.0398], ["Si", 0.1234, 0.8703, 0.0376], ["Si", 0.3757, 0.6264, 0.044], ["Si", 0.628, 0.3765, 0.0429], ["Si", 0.8784, 0.1273, 0.0394], ["Si", 0.6265, 0.8698, 0.0479], ["Si", 0.8763, 0.6268, 0.0428], ["Si", 0.0247, 0.2251, 0.9922], ["Si", 0.2395, 0.0145, 0.9973], ["Si", 0.9651, 0.7707, 0.9953], ["Si", 0.2697, 0.4853, 0.0018], ["Si", 0.4889, 0.2739, 0.9984], ["Si", 0.7614, 0.9763, 0.005], ["Si", 0.5229, 0.7322, 0.0034], ["Si", 0.7335, 0.5207, 0.001], ["Sc", 0.161, 0.094, 0.5213], ["O", 0.3665, 0.3646, 0.4418], ["O", 0.6793, 0.0704, 0.819], ["O", 0.6867, 0.2305, 0.4724], ["O", 0.4408, 0.7718, 0.7246], ["O", 0.9545, 0.4537, 0.7813], ["O", 0.8419, 0.4249, 0.8712], ["O", 0.5393, 0.5064, 0.9121], ["Sc", 0.1186, 0.9216, 0.8319], ["O", 0.7753, 0.3153, 0.6945], ["Sc", 0.5724, 0.6769, 0.7519], ["Sc", 0.0944, 0.3928, 0.7435], ["O", 0.7564, 0.9186, 0.8804], ["Sc", 0.8186, 0.4487, 0.7357], ["O", 0.8292, 0.8321, 0.5447], ["Sc", 0.6884, 0.3663, 0.904], ["O", 0.9819, 0.4567, 0.6939], ["O", 0.7447, 0.3555, 0.7866], ["O", 0.5308, 0.6699, 0.6335], ["O", 0.5339, 0.2527, 0.9487], ["O", 0.2439, 0.5262, 0.9529], ["O", 0.1754, 0.1199, 0.8455], ["Sc", 0.8631, 0.9831, 0.5137], ["Sc", 0.4169, 0.375, 0.7454], ["O", 0.3197, 0.4902, 0.8617], ["Al", 0.1963, 0.9032, 0.664], ["O", 0.0288, 0.213, 0.7413], ["Sc", 0.3964, 0.8434, 0.519], ["O", 0.6327, 0.6324, 0.9871], ["O", 0.5528, 0.7518, 0.5402], ["Sc", 0.1963, 0.6515, 0.8543], ["O", 0.0277, 0.0278, 0.478], ["Al", 0.1903, 0.7173, 0.5938], ["O", 0.7372, 0.1876, 0.8974], ["O", 0.4741, 0.545, 0.7813], ["O", 0.1229, 0.8495, 0.6177], ["O", 0.2595, 0.3286, 0.7082], ["O", 0.083, 0.682, 0.5542], ["O", 0.3361, 0.142, 0.6237], ["O", 0.0447, 0.2353, 0.6345], ["Al", 0.7129, 0.722, 0.5294], ["O", 0.7705, 0.5268, 0.6443], ["O", 0.2654, 0.3652, 0.6204], ["O", 0.0271, 0.641, 0.8715], ["O", 0.726, 0.0688, 0.5378], ["O", 0.19, 0.5594, 0.7239], ["O", 0.0436, 0.5479, 0.4736], ["O", 0.0881, 0.2384, 0.5525], ["Sc", 0.6128, 0.6733, 0.9173], ["O", 0.5117, 0.0105, 0.4826], ["Sc", 0.2699, 0.7173, 0.7445], ["Al", 0.03, 0.0559, 0.7273], ["O", 0.4824, 0.7777, 0.9552], ["O", 0.4425, 0.4978, 0.6951], ["O", 0.1617, 0.3216, 0.7991], ["Al", 0.8759, 0.3661, 0.8202], ["O", 0.3797, 0.3792, 0.9898], ["O", 0.5297, 0.134, 0.5796], ["Al", 0.4112, 0.0114, 0.6016], ["O", 0.1805, 0.6076, 0.6354], ["Sc", 0.3765, 0.8694, 0.9102], ["Sc", 0.4959, 0.5248, 0.8445], ["Sc", 0.9162, 0.5525, 0.9116], ["O", 0.9879, 0.7111, 0.9491], ["O", 0.668, 0.0222, 0.9688], ["Sc", 0.9151, 0.8121, 0.8878], ["Sc", 0.6945, 0.0681, 0.6013], ["Al", 0.7868, 0.6735, 0.6789], ["O", 0.2295, 0.1837, 0.474], ["O", 0.5552, 0.9307, 0.612], ["O", 0.1568, 0.7941, 0.7033], ["O", 0.138, 0.0409, 0.6855], ["O", 0.867, 0.8905, 0.4478], ["Sc", 0.6232, 0.896, 0.8394], ["Sc", 0.8618, 0.8201, 0.7666], ["Sc", 0.2083, 0.2067, 0.661], ["Sc", 0.363, 0.417, 0.9224], ["O", 0.7834, 0.4676, 0.9556], ["O", 0.24, 0.7244, 0.4824], ["Al", 0.976, 0.1686, 0.5881], ["O", 0.9367, 0.2132, 0.8272], ["O", 0.5643, 0.3169, 0.6452], ["Sc", 0.9461, 0.8553, 0.5954], ["Al", 0.1471, 0.6118, 0.5091], ["O", 0.3763, 0.8669, 0.4473], ["Al", 0.7782, 0.9613, 0.6814], ["O", 0.2834, 0.987, 0.9482], ["O", 0.1992, 0.7504, 0.8005], ["O", 0.4654, 0.4984, 0.5766], ["O", 0.5288, 0.7193, 0.8629], ["O", 0.8405, 0.9604, 0.6303], ["Sc", 0.4382, 0.287, 0.5974], ["Sc", 0.8361, 0.0809, 0.8596], ["Sc", 0.1323, 0.4037, 0.5776], ["O", 0.2719, 0.265, 0.9059], ["Sc", 0.1325, 0.1322, 0.9116], ["O", 0.5832, 0.3587, 0.852], ["O", 0.718, 0.7178, 0.4742], ["O", 0.132, 0.1163, 0.9848], ["O", 0.4381, 0.2964, 0.5317], ["Sc", 0.598, 0.0922, 0.9195], ["O", 0.3368, 0.7301, 0.5701], ["O", 0.3227, 0.9847, 0.5502], ["O", 0.0065, 0.9909, 0.8864], ["O", 0.4964, 0.9782, 0.8821], ["O", 0.946, 0.845, 0.8221], ["O", 0.6704, 0.0802, 0.675], ["Sc", 0.2811, 0.485, 0.6693], ["Al", 0.6377, 0.2333, 0.6876], ["Sc", 0.5871, 0.5007, 0.6557], ["O", 0.7545, 0.6, 0.56], ["O", 0.0873, 0.0192, 0.7785], ["O", 0.7015, 0.8155, 0.6867], ["O", 0.8638, 0.8807, 0.9848], ["O", 0.4781, 0.5274, 0.4833], ["O", 0.8746, 0.3798, 0.4485], ["O", 0.8895, 0.9688, 0.7231], ["Al", 0.4821, 0.6592, 0.5803], ["O", 0.9668, 0.4581, 0.5973], ["Al", 0.0761, 0.178, 0.7989], ["O", 0.5554, 0.2613, 0.7345], ["Sc", 0.6063, 0.2389, 0.8002], ["Sc", 0.8928, 0.348, 0.6459], ["Al", 0.4032, 0.4523, 0.5257], ["Sc", 0.5136, 0.8323, 0.6629], ["Sc", 0.2851, 0.2807, 0.8411], ["O", 0.9077, 0.7013, 0.6354], ["O", 0.2323, 0.8191, 0.8776], ["O", 0.7872, 0.6755, 0.8998], ["Sc", 0.0515, 0.6411, 0.6846], ["O", 0.9914, 0.0234, 0.5618], ["O", 0.0075, 0.2497, 0.9415], ["O", 0.8273, 0.2139, 0.6037], ["O", 0.6876, 0.7918, 0.786], ["Al", 0.8579, 0.5762, 0.5991], ["O", 0.2394, 0.4881, 0.5305], ["O", 0.4189, 0.2742, 0.8001], ["O", 0.8985, 0.6866, 0.7219], ["O", 0.6817, 0.5768, 0.7135], ["Sc", 0.5715, 0.1609, 0.5153], ["O", 0.3484, 0.9098, 0.6469]]}, "definitions": "The barrier for holes is the channel's valence edge less the insulator's, and that for electrons is the insulator's conduction edge less the channel's. By our own rule, the glass's valence edge passes over one filled level for every 20 anions, which in oxides usually puts it 0.2 to 0.7 eV under the highest, and with nitrogen can put it further. Its conduction edge passes over up to as many empty levels that are spread over fewer than ten atoms.", "run_times": ["r²SCAN and HSE06 on the channel's crystal in our DFT code (8 atoms): 26 s on 16 vCPUs (Intel Xeon).", "melt, quench and vibrations of the glass with PET-MAD, 6 runs (110 atoms): 3,512 to 3,776 s each on 4 vCPUs (AMD EPYC).", "r²SCAN relaxation of the glass in our DFT code, 6 runs (110 atoms): 151 to 468 s each on 16 vCPUs (AMD EPYC).", "levels of the glass in our DFT code, once with HSE06 and twice with dielectric-dependent PBE0, 6 runs (110 atoms): 297 to 659 s each on 16 vCPUs (AMD EPYC, Intel Xeon).", "melt and quench of the insulator on the channel with PET-MAD, 10 runs (229 atoms): 664 to 1,598 s each on 16 vCPUs (AMD EPYC, Intel Xeon).", "r²SCAN relaxation of the stack in our DFT code, 10 runs (229 atoms): 107 to 351 s each on 16 vCPUs (AMD EPYC, Intel Xeon)."]}